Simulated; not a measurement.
{"material": "amorphous La₀.₉Ti₀.₁O₀.₉₄N₀.₄ on 4H-SiC", "family": "amorphous insulators on GaN and silicon carbide", "design": {"channel": "4H-SiC", "host": "La", "guest": "Ti", "share": 0.1, "nitrogen": 0.3}, "what": "one cell of amorphous La₀.₉Ti₀.₁O₀.₉₄N₀.₄", "formula": "La36Ti4N16O38", "method": "Quenched from the melt with the learned potential PET-MAD, which also gave the vibrations, and relaxed with its cell in r²SCAN (our DFT code). The gap with vibrations is from one snapshot, so its difference from the gap at rest is noisy. A gap is at Γ. It passes over one filled level for every 20 anions, and up to as many empty ones that are spread over fewer than ten atoms. The optical permittivity is from r²SCAN in VASP.", "check_against_measurements": {"summary": "Barriers for holes were compared with 18 photoemission values from three groups, mostly of simple oxides on GaN. A change of insulator within one group's values was 0.63 eV off, against 1.03 eV for predicting no change, but among the metal oxides alone it was hardly better than predicting no change. Barriers for electrons failed the same check (1.6 eV off, no better than no change), and oxynitrides, the interface's own dipole and the other properties are unchecked.", "properties": {"barrier for holes": {"bar": "missed, with an error in a change of 0.63 eV, where 0.5 was allowed and predicting no change gives 1.03", "least_change_taken_as_resolved": "0.65 eV"}}, "failed": {"barrier for electrons": "an error in a change of 1.63 eV, against a bar of 0.50 and 1.60 for predicting no change"}}, "known_limit": "Against 12 measured cases on GaN and SiC, ten of this method's conduction edges were within about 0.8 eV, as often high as low. MgO's was about 3 eV too low, and that of an oxide of Al and Ti 1.5 eV too high. So a change in the barrier for electrons between insulators was no better than predicting none.", "caveats": ["By our own rule, a cell is partly crystallised if its cations' strongest Bragg peak is over half a perfect crystal's. Glassy ones have 0.15 to 0.4 of it, and some lie between.", "The hybrid's gaps of these glasses can miss those of real films by about 2 eV either way. Silica's is 9.9 eV against a measured 8.9 (Afanas'ev and Stesmans, 2000), and MgO's barriers on GaN are 2.3 eV for holes and 0.1 for electrons, against a measured 1.2 and 2.8 (Supardan and colleagues, 2019)."], "quench_ps": 13.8, "partly_crystallised": false, "density_g_cm3": 5.849, "optical_permittivity_zz": 5.096, "gap_ev": {"r2scan": 2.273, "hse06": 2.994, "dielectric_dependent_pbe0": 3.341, "dielectric_dependent_pbe0_with_vibrations": 3.104}, "cations": {"La": {"anions_around": 5.917, "median_bond_angstrom": 2.468}, "Ti": {"anions_around": 4.0, "median_bond_angstrom": 1.895}}, "largest_force_left_ev_angstrom": 0.158, "structure_from_learned_potential": {"lattice_angstrom": [[12.019, 0.0, 0.0], [0.0, 12.019, 0.0], [0.0, 0.0, 12.019]], "sites_fractional": [["La", 0.6407, 0.8592, 0.5968], ["O", 0.5704, 0.8819, 0.782], ["La", 0.8011, 0.4051, 0.819], ["La", 0.4959, 0.5292, 0.9598], ["O", 0.113, 0.5789, 0.6738], ["La", 0.7888, 0.41, 0.2202], ["La", 0.8223, 0.9569, 0.116], ["O", 0.6347, 0.6578, 0.9738], ["O", 0.1205, 0.7079, 0.2029], ["La", 0.6291, 0.7314, 0.1524], ["O", 0.8081, 0.3235, 0.4431], ["O", 0.2371, 0.0517, 0.6913], ["O", 0.9757, 0.8282, 0.4747], ["La", 0.5007, 0.3638, 0.7045], ["O", 0.9824, 0.5821, 0.4519], ["La", 0.399, 0.2259, 0.9202], ["O", 0.8186, 0.771, 0.0766], ["La", 0.4736, 0.5004, 0.2838], ["O", 0.7417, 0.698, 0.5228], ["N", 0.2779, 0.1946, 0.0864], ["O", 0.0995, 0.3644, 0.4418], ["La", 0.3903, 0.8564, 0.3727], ["N", 0.8011, 0.3242, 0.017], ["La", 0.0961, 0.9048, 0.2638], ["La", 0.2842, 0.734, 0.0941], ["La", 0.0028, 0.2792, 0.0365], ["O", 0.6893, 0.3465, 0.6637], ["La", 0.7473, 0.7836, 0.8883], ["N", 0.0433, 0.1149, 0.9171], ["N", 0.5041, 0.4665, 0.5315], ["O", 0.0502, 0.3629, 0.8662], ["La", 0.1503, 0.6898, 0.497], ["N", 0.4819, 0.1412, 0.6983], ["N", 0.4554, 0.0419, 0.3327], ["La", 0.2918, 0.3917, 0.4707], ["O", 0.5987, 0.4071, 0.1331], ["N", 0.3469, 0.4004, 0.99], ["N", 0.9092, 0.5595, 0.2035], ["Ti", 0.3347, 0.1684, 0.6534], ["La", 0.2095, 0.0108, 0.0004], ["O", 0.0268, 0.9226, 0.7508], ["Ti", 0.2763, 0.3493, 0.1179], ["La", 0.2133, 0.4701, 0.8559], ["O", 0.2074, 0.86, 0.422], ["O", 0.788, 0.8389, 0.7063], ["La", 0.6992, 0.4914, 0.5165], ["O", 0.2332, 0.7939, 0.658], ["O", 0.9676, 0.3253, 0.2274], ["La", 0.9915, 0.2001, 0.3691], ["O", 0.916, 0.291, 0.6987], ["N", 0.5989, 0.3684, 0.8876], ["N", 0.9213, 0.0348, 0.2689], ["La", 0.9002, 0.7099, 0.6447], ["N", 0.28, 0.2893, 0.7413], ["O", 0.1677, 0.6338, 0.9622], ["O", 0.4145, 0.026, 0.9287], ["O", 0.1371, 0.413, 0.0991], ["La", 0.4079, 0.6316, 0.601], ["N", 0.0271, 0.8911, 0.9999], ["La", 0.1233, 0.756, 0.8154], ["N", 0.2625, 0.9396, 0.1728], ["N", 0.3261, 0.364, 0.2727], ["O", 0.4401, 0.6109, 0.1356], ["N", 0.3471, 0.2034, 0.5008], ["La", 0.4779, 0.0026, 0.1293], ["La", 0.1109, 0.9689, 0.5609], ["N", 0.3093, 0.5973, 0.4344], ["La", 0.619, 0.0414, 0.8753], ["La", 0.9815, 0.6734, 0.0498], ["O", 0.9179, 0.686, 0.8515], ["La", 0.5285, 0.1465, 0.4703], ["O", 0.4711, 0.8237, 0.201], ["La", 0.0789, 0.4908, 0.2708], ["La", 0.8447, 0.6791, 0.3446], ["Ti", 0.9706, 0.9786, 0.8867], ["O", 0.137, 0.0737, 0.3803], ["La", 0.0837, 0.2044, 0.7554], ["O", 0.4036, 0.534, 0.7751], ["O", 0.8381, 0.5256, 0.664], ["O", 0.6861, 0.0392, 0.5229], ["O", 0.5788, 0.166, 0.0261], ["O", 0.276, 0.8377, 0.9099], ["La", 0.8359, 0.955, 0.418], ["O", 0.7471, 0.846, 0.2825], ["O", 0.679, 0.5574, 0.3184], ["O", 0.9495, 0.093, 0.5376], ["La", 0.0007, 0.4442, 0.5899], ["La", 0.2905, 0.1454, 0.2947], ["La", 0.7905, 0.1999, 0.5913], ["O", 0.8133, 0.9904, 0.91], ["Ti", 0.6466, 0.3085, 0.0226], ["O", 0.6329, 0.9198, 0.0428], ["O", 0.4603, 0.8158, 0.5574], ["La", 0.3748, 0.9102, 0.7577]]}, "structure_after_r2scan": {"lattice_angstrom": [[12.856, 0.145, -0.178], [0.145, 12.52, 0.067], [-0.178, 0.067, 10.63]], "sites_fractional": [["La", 0.6484, 0.8612, 0.5395], ["O", 0.5887, 0.901, 0.7762], ["La", 0.7407, 0.4564, 0.8603], ["La", 0.4617, 0.5135, 0.9501], ["O", 0.0772, 0.6147, 0.6976], ["La", 0.7944, 0.4164, 0.2289], ["La", 0.8059, 0.9692, 0.1732], ["O", 0.6265, 0.6279, 0.9611], ["O", 0.1144, 0.6916, 0.2326], ["La", 0.5887, 0.6884, 0.1647], ["O", 0.8102, 0.3749, 0.4562], ["O", 0.3386, 0.9988, 0.5827], ["O", 0.9971, 0.8281, 0.4851], ["La", 0.4923, 0.3606, 0.6643], ["O", 0.9663, 0.597, 0.4543], ["La", 0.4051, 0.2139, 0.909], ["O", 0.8986, 0.8117, 0.1679], ["La", 0.4058, 0.446, 0.3067], ["O", 0.7378, 0.7048, 0.5156], ["N", 0.2794, 0.1809, 0.0706], ["O", 0.0622, 0.3797, 0.4398], ["La", 0.3818, 0.8919, 0.3818], ["N", 0.7647, 0.3198, 0.0298], ["La", 0.0735, 0.892, 0.2426], ["La", 0.2826, 0.7207, 0.1247], ["La", 0.9521, 0.2712, 0.9917], ["O", 0.6682, 0.3785, 0.6757], ["La", 0.7286, 0.8063, 0.8951], ["N", 0.0381, 0.1104, 0.9098], ["N", 0.5038, 0.4938, 0.5028], ["O", 0.1143, 0.3673, 0.6999], ["La", 0.133, 0.6762, 0.4714], ["N", 0.5063, 0.153, 0.6959], ["N", 0.4844, 0.0464, 0.3107], ["La", 0.2323, 0.3568, 0.5126], ["O", 0.5977, 0.3013, 0.2218], ["N", 0.3284, 0.3936, 0.9952], ["N", 0.909, 0.5562, 0.1717], ["Ti", 0.3785, 0.1464, 0.608], ["La", 0.2217, 0.0103, 0.9972], ["O", 0.0392, 0.9391, 0.7296], ["Ti", 0.2329, 0.3218, 0.0897], ["La", 0.196, 0.4769, 0.8484], ["O", 0.2101, 0.8363, 0.4071], ["O", 0.791, 0.8702, 0.6783], ["La", 0.6877, 0.5248, 0.513], ["O", 0.2473, 0.8002, 0.66], ["O", 0.9575, 0.3198, 0.2062], ["La", 0.015, 0.2015, 0.3655], ["O", 0.8893, 0.3346, 0.7877], ["N", 0.5616, 0.3598, 0.9231], ["N", 0.9487, 0.031, 0.3061], ["La", 0.8947, 0.7157, 0.6545], ["N", 0.2938, 0.2215, 0.7158], ["O", 0.1737, 0.6292, 0.9762], ["O", 0.4005, 0.0175, 0.9177], ["O", 0.1049, 0.3801, 0.0138], ["La", 0.391, 0.6236, 0.5753], ["N", 0.0651, 0.8847, 0.9939], ["La", 0.1441, 0.7684, 0.8237], ["N", 0.2499, 0.968, 0.2023], ["N", 0.2437, 0.3411, 0.266], ["O", 0.4307, 0.5883, 0.1524], ["N", 0.4064, 0.2495, 0.4717], ["La", 0.5031, 0.9755, 0.1024], ["La", 0.1562, 0.951, 0.5554], ["N", 0.2729, 0.5408, 0.4367], ["La", 0.6492, 0.07, 0.7887], ["La", 0.9872, 0.6797, 0.0442], ["O", 0.88, 0.7129, 0.8704], ["La", 0.5717, 0.176, 0.4039], ["O", 0.4501, 0.8103, 0.2049], ["La", 0.069, 0.4734, 0.2491], ["La", 0.8501, 0.6961, 0.3274], ["Ti", 0.9804, 0.9747, 0.8917], ["O", 0.1715, 0.1406, 0.4713], ["La", 0.1006, 0.1857, 0.7199], ["O", 0.371, 0.507, 0.7478], ["O", 0.8167, 0.546, 0.686], ["O", 0.7154, 0.0927, 0.5711], ["O", 0.5999, 0.1306, 0.003], ["O", 0.3023, 0.8136, 0.9328], ["La", 0.883, 0.9811, 0.5135], ["O", 0.7573, 0.9024, 0.3706], ["O", 0.6987, 0.5779, 0.2933], ["O", 0.9558, 0.1589, 0.5712], ["La", 0.9706, 0.4588, 0.6083], ["La", 0.2999, 0.1422, 0.2938], ["La", 0.8003, 0.2547, 0.6167], ["O", 0.8349, 0.9733, 0.9375], ["Ti", 0.63, 0.2745, 0.0502], ["O", 0.6533, 0.8594, 0.0867], ["O", 0.4766, 0.7947, 0.5506], ["La", 0.4043, 0.888, 0.7562]]}, "run_times": ["r²SCAN and HSE06 on the channel's crystal in our DFT code (8 atoms): 8 s on 16 vCPUs (Intel Xeon).", "melt, quench and vibrations of the glass with PET-MAD, 6 runs (94 atoms): 1,612 to 3,004 s each on 4 vCPUs (AMD EPYC).", "r²SCAN relaxation of the glass in our DFT code, 6 runs (94 atoms): 431 to 1,083 s each on 16 vCPUs (Intel Xeon).", "levels of the glass in our DFT code, once with HSE06 and twice with dielectric-dependent PBE0, 6 runs (94 atoms): 451 to 724 s each on 16 vCPUs (Intel Xeon).", "melt and quench of the insulator on the channel with PET-MAD, 10 runs (270 atoms): 1,192 to 2,024 s each on 16 vCPUs (AMD EPYC).", "r²SCAN relaxation of the stack in our DFT code, 10 runs (366 atoms): 416 to 1,172 s each on 16 vCPUs (Intel Xeon)."]}